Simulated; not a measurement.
{"formula": "Sr3Mg4In4", "space_group": "Immm", "property": "surface energy and work function", "of": {"face": "(1 2 1)", "termination": "Mg, with In at 0.22 Å beneath it as cut"}, "method": {"name": "r²SCAN on a slab", "program": "dft", "known_error": "In our r²SCAN tests, work functions were 0.2 eV too low on average and up to 0.7 (37 faces of 16 crystals), and five elements' mean surface energies within 21% of measurement; compounds' are untested."}, "notes": ["The surface stress is rough: in our test on one face of a metal, it went from 0.8 to 1.9 N/m with the mesh and the thickness.", "The slab is bare and stoichiometric. A learned potential (PET-OMat) chose its cut and starting positions, from which r²SCAN relaxed it, with its middle held. A reconstruction may have been missed, and no other thickness was tried."], "values": {"surface_energy_J_per_m2": 0.7, "work_function_eV": 3.47, "tensile_surface_stress_averaged_over_directions_N_per_m": 0.2, "outer_atoms_move_out_from_slab_middle_A": {"Mg": -0.13}}, "structure": {"cell": {"a": 4.87, "b": 8.136, "c": 16.284}, "sites": [["Sr", "2a", 0, 0, 0], ["Sr", "4j", 0.5, 0, 0.3747], ["Mg", "8l", 0, 0.3096, 0.3272], ["In", "4h", 0, 0.1829, 0.5], ["In", "4i", 0, 0, 0.2193]], "relaxed_in": "r²SCAN", "starting_structure": "a calculated one from the Alexandria database", "slab": {"atoms": 44, "thickness_A": 12.3, "surface_cell": {"a": 9.42, "b": 11.67, "gamma": 106.9}}}, "ground_state": {"method": "r²SCAN", "program": "dft", "energy_above_hull_meV_per_atom": 13, "magnetic_order": "none"}, "notes_on_the_results": {"notes": ["The cut breaks 9.5 Sr–Mg (3.59 to 4.03 Å), 7.6 Sr–In (3.51 to 3.55 Å), 5.7 Mg–In (2.98 to 3.07 Å), 3.8 Mg–Mg (3.10 to 3.63 Å) and 1.0 In–In (2.98 Å) bonds per nm², for the two new faces together."]}, "run_times": {"this_property": ["The learned potential PET-OMat, first guess at the structure, which DFT may not use (11 atoms): 9 s on 4 vCPUs (Intel Xeon).", "The learned potential PET-OMat, screening and relaxations of candidate slabs, 3 runs (at most 112 atoms): from 42 s (1 face) to 5.1 min (13 faces) on 16 vCPUs (Intel Xeon), summing to 6.6 min.", "r²SCAN relaxation in a fixed cell, 4 runs (cell with vacuum): from 29 s (22 atoms, 40 k-points, 4 steps) to 85 s (44 atoms, 16 k-points, 5 steps) on 16 vCPUs (AMD EPYC), summing to 3.3 min.", "r²SCAN single point, 7 runs: from 30 s (11 atoms, 660 k-points) to 62 s (11 atoms, 756 k-points) on 16 vCPUs, summing to 5.8 min.", "Together these used 4.2 vCPU-hours.", "These runs were for 4 cuts of its faces together."]}}